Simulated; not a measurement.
{"formula": "HfTaNi4", "space_group": "Imma", "property": "electric field gradients and quadrupole couplings", "method": {"name": "r²SCAN", "program": "our DFT code", "known_error": "In our tests on 74 crystals, 83 quadrupole couplings of various elements lay typically 10% from the measured ones, and within 25% four times in five, though small ones can be far off."}, "notes": ["The gradients are for atoms at rest. Vzz is the tensor's principal value of largest size. A coupling is the size of eQVzz/h, for the isotope's tabulated quadrupole moment Q (Stone, IAEA, INDC(NDS)-0833, 2021). A site's number counts its element's sites in the structure's order.", "Spin–orbit coupling is left out, which can move the gradients at and beside Hf and Ta. In our tests it moved some heavy elements' by next to nothing, and Bi's in Bi₂Se₃ by over half."], "caution": "Some of these results are doubtful; see the notes after them.", "values": {"sites": {"Hf": {"Vzz_1e21_V_per_m2": 8.02, "asymmetry": 0.58, "Vzz_axis": "along b (towards a neighbouring Ni)", "isotope": "177Hf", "quadrupole_coupling_size_MHz": 653, "highest_NQR_line_MHz": 135}, "Ta": {"Vzz_1e21_V_per_m2": -4.2, "asymmetry": 0.49, "isotope": "181Ta", "quadrupole_coupling_size_MHz": 322, "highest_NQR_line_MHz": 67.2}, "Ni1": {"Vzz_1e21_V_per_m2": -4.93, "asymmetry": 0.09, "isotope": "61Ni", "quadrupole_coupling_size_MHz": 19.3, "highest_NQR_line_MHz": 9.67}, "Ni2": {"Vzz_1e21_V_per_m2": -5.11, "asymmetry": 0.13, "isotope": "61Ni", "quadrupole_coupling_size_MHz": 20.0, "highest_NQR_line_MHz": 10.0}}}, "structure": {"cell": {"a": 4.489, "b": 7.938, "c": 9.02}, "sites": [["Hf", "4e", 0, 0.25, 0.1246], ["Ta", "4e", 0, 0.25, 0.6242], ["Ni", "8h", 0, 0.0817, 0.3818], ["Ni", "8h", 0, 0.0864, 0.8658]], "relaxed_in": "r²SCAN", "starting_structure": "a calculated one from the Alexandria database"}, "ground_state": {"method": "r²SCAN", "program": "our DFT code", "energy_above_hull_meV_per_atom": 65, "magnetic_order": "none"}, "notes_on_the_results": {"notes": ["The gradient at Ni1 and Ni2 is less sure than the known error says. In our repeats of gradients over 0.3 × 10²¹ V/m² that passed our other checks, our DFT code's and VASP's sizes differed by over a quarter at 17 of 48 sites of Ni and 12 of 44 of Ir, against 4% of all others.", "At Ta, Ni1 and Ni2, a coarser mesh of k-points may change the gradient by up to a quarter, or by 0.04 × 10²¹ V/m² where it is small."]}, "run_times": {"this_property": ["Our DFT code, r²SCAN single point with electric field gradients (12 atoms, 1,152 k-points): 15 s on 16 vCPUs (AMD EPYC).", "Our DFT code, r²SCAN single point with electric field gradients (12 atoms, 540 k-points): 78 s on 4 vCPUs (Intel Xeon).", "Together these used 9.2 vCPU-minutes."]}}